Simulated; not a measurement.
{"formula": "Rb2NiRhF6", "space_group": "I4/mmm", "property": "altermagnetism and spin splitting", "method": {"name": "r²SCAN+U (U = 2.4 eV on Ni)", "program": "dft", "known_error": "Its classing of a given order agreed with a second analysis for all 137 antiferromagnets in our tests, so it is as sure as the calculated order and structure."}, "notes": ["The remaining notes are on the crystal's structure and ground state.", "r²SCAN+U can choose the wrong magnetic order, or give one to a crystal that really has none."], "caution": "The crystal's structure or ground state is in some doubt; see the notes after the results.", "structure": {"cell": {"a": 5.955, "c": 8.152}, "sites": [["Rb", "4d", 0, 0.5, 0.25], ["Ni", "2a", 0, 0, 0], ["Rh", "2b", 0, 0, 0.5], ["F", "4e", 0, 0, 0.2518], ["F", "8h", 0.2371, 0.2371, 0]], "relaxed_in": "r²SCAN+U (U = 2.4 eV on Ni)", "starting_structure": "a calculated one from the Alexandria database"}, "values": {"is_altermagnet": false, "largest_spin_moment_within_a_sphere_μB": 1.71}, "ground_state": {"method": "r²SCAN+U", "program": "dft", "energy_above_hull_meV_per_atom": 91, "magnetic_order": "antiferromagnetic"}, "notes_on_the_results": {"notes": ["In the calculated order, spins are parallel out to 4.08 Å, and opposed in all of the Ni–Rh pairs at 4.21 Å and in all of the Ni–Ni pairs at 5.86 Å. The real crystal's pattern can be another.", "It isn't an altermagnet, since a translation takes one spin's atoms to the other's, which makes the two spins' bands the same at every k-point. None of the orders that were searched is one.", "The remaining notes are on the crystal's structure and ground state.", "The crystal has moments on Rh, which has no U, and in our tests on such compounds the gap in r²SCAN+U was typically a third of HSE06's.", "The ground state leaves out spin–orbit coupling, which is strong on Rh, and can change or remove the moments, and with them the order and any gap."]}}